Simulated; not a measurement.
{"formula": "Co10SnB3", "space_group": "Fm-3m", "property": "Bader charges", "method": {"name": "r²SCAN, with Bader's analysis of the density", "program": "our DFT code", "known_error": "In our tests on over 100 crystals, our DFT code's and VASP's mean charges of an element differed by 0.01 e in the median, and by about 0.3 e at most, in perchlorates, where our DFT code's match a calculation with all the electrons."}, "notes": ["Sites are numbered by element in the order of the structure's list, and are given only where an element's atoms differ by 0.05 e or more.", "A Bader charge is not an oxidation state: in a salt it's usually smaller, and in an alloy it also counts how the atoms share the space.", "Our own script averages the atoms' charges, and gives any maximum of the density on a bond between two like atoms of a non-metal or metalloid to those atoms.", "Electrons between the atoms, as in an electride, count as an atom's unless the density has a maximum there.", "The values leave out spin–orbit coupling.", "The remaining notes are on the crystal's structure and ground state.", "r²SCAN puts the magnetic metals Cr, Fe and Co too low in energy beside many of their compounds, so one that has been made can seem unstable, most of all where that element is among its competing phases. r²SCAN puts grey tin, the reference for Sn, about 0.1 eV per atom too far below white tin, the metal (against the real difference in Mehl et al., arXiv:2010.07168). So a metal's formation energy can be about 0.1 eV too high for each Sn atom, as our fit to measured intermetallics also finds, with a wide scatter. That changes its energy above the hull only where elemental Sn is a competing phase.", "r²SCAN can give a metal moments that are too large, or that the real one lacks, and can choose the wrong order."], "structure": {"cell": {"a": 10.462}, "sites": [["Co", "32f", 0.3853, 0.3853, 0.3853], ["Co", "48h", 0, 0.1685, 0.1685], ["Sn", "8c", 0.25, 0.25, 0.25], ["B", "24e", 0.276, 0, 0]], "relaxed_in": "r²SCAN", "starting_structure": "a calculated one from the Alexandria database"}, "values": {"mean_charges_e": {"Co": 0.09, "Sn": 0.62, "B": -0.49}, "charges_of_unlike_sites_e": {"Co1": 0.0, "Co2": 0.14}, "mean_basin_volumes_Å3": {"Co": 10.6, "Sn": 14.8, "B": 7.5}}, "ground_state": {"method": "r²SCAN", "program": "our DFT code", "energy_above_hull_meV_per_atom": 81, "magnetic_order": "ferromagnetic"}, "run_times": {"this_property": ["Our DFT code, r²SCAN single point with Bader charges (28 atoms, 7×7×7 k-mesh, spin-polarised): 44 s on 16 vCPUs (AMD EPYC)."]}}